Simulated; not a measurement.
{"property": "binding of a point defect to a dislocation", "host": "GaP", "host_structure": "zinc-blende", "dislocation": "90° Shockley partial", "burgers_vector": "1/6⟨112⟩, 2.23 Å long", "line": "⟨110⟩", "glide_plane": "{111}", "core": "P core", "form": "glide set, with the double-period reconstruction", "defect": "Sn in place of Ga", "series": ["Substitutes for Ga, and its vacancy, at the 90° Shockley partial (P core; double period) in GaP, by defect", "Sn in place of Ga at the dislocations of GaP, by dislocation"], "definition": "The defect's energy in the perfect crystal less that at its best place found at the core, each over the same cell without it, so that a positive value means attraction. The defect is defined by the atoms added and removed, and may take any shape. The main value has the Fermi level at the middle of each method's own gap, and on each side the charge that HSE06 makes stable there, among those found. The cores' own bands keep their filling.", "cell": "A periodic cell of 576 atoms, 15.4 Å long along the line, has two straight dislocations of opposite sign, joined by a ribbon of intrinsic stacking fault. Each lies 19 Å from the nearest other, and the cell was strained to cancel its mean stress, except along the line. The two cores are chemically unlike, and can carry opposite charges, which shifts each one's electrostatic potential. One dislocation takes the defect.", "method": "Plane-wave PAW DFT in our DFT code, at 0 K, with no vibrations or spin–orbit coupling. Every run has a cutoff of 330 eV (the middle of its fade, and below the program's default for many elements) and Gaussian smearing of 0.01 eV. r²SCAN relaxed the structures, at its own lattice. The values in HSE06 and a dielectric-dependent r²SCAN hybrid (10.7% exact exchange, which is 1/ε∞ in r²SCAN) are single points on those. Each supercell's energy follows our DFT code's search for lower electronic states, magnetic ones included. The reference is a perfect supercell of 576 atoms with the same length along the line. Forces are under 0.02 eV/Å, at the k-point (¼, ¼, ¼). Charged cells have Kumagai and Oba's correction, with r²SCAN's static permittivity (a mean of 11.4), and the two cells are aligned by the potential at the atoms farthest from the cores. A charge counts only where our own test finds its carriers bound to the defect, and not spread through the cell or along a core. A carrier that only a hybrid's own relaxation would trap is missed.", "search": "At the core the learned potential PET-MAD made 65 relaxations, from unlike sites and from random leaps. At each charge of the main search another learned potential relaxed 45 starts. DFT relaxed 63 structures: the lowest of those and some sites picked for their strain or bonding, and at other charges its own lowest and some with a bond opened, and some for their likeness to the crystal's best, and some in or beside the form in which the clean core traps a pair of carriers, and some from forms that were found for like defects or in other cells. The perfect crystal was searched likewise, with 4 in DFT.", "known_errors": "This kind of calculation missed its small check against measurements. In Si, r²SCAN binds neutral O 44% and neutral B 90% more strongly than measured, and neutral Au 53% more weakly, though measurements average over sites. A weaker check of sites, mostly against images of nitride alloys, passed with 9 of 10: in eight cases in GaN, AlN and diamond (four from one experiment) r²SCAN puts the solute on the observed side of the core, as its size alone would, and in GaN it picks the dislocation that gathers more Al, but not the one that gathers more Mg. Binding energies in other hosts, and the charge levels, are unchecked. In 15 repeats, a cell with 1.8 times the atoms changed r²SCAN's binding by 0.025 eV (3%) on average, and by up to 0.08 eV (20%) for a charged dopant in GaAs. In 5, a longer line changed it by 0.016 eV (1%) on average. In 29 random cases, two searches from different seeds, one twice as wide and neither with exchanges of atoms, gave main values within 0.05 eV in 25. For a vacancy and an interstitial in SiC they differed by 0.6 and 0.7 eV (19 and 66%). In 6 cases the energy at some charge differed by over 0.1 eV, so the other charges and the levels are less sure. On 67 bindings in 14 semiconductors, r²SCAN in VASP differed by 0.024 eV (2%) on average, and at most by 0.18 eV (43%), for Cu in InP. That leaves out five in which VASP ended in another spin state, and those in which it gave no value. In 58 tests of r²SCAN, PBEsol and RPBE on small cells, these settings gave forces within 0.5% of those at 600 eV with the default cores.", "doubts": ["A charged defect's binding here includes the electrostatic potential of a charged line, which depends on the distance to the other core, and in a real crystal on its screening.", "Some of these results are doubtful; see the notes after them."], "charge": {"at_the_core": -3, "in_the_perfect_crystal": 1}, "binding_energy_eV": {"r²SCAN": 1.03, "HSE06": 0.53, "dielectric-dependent r²SCAN hybrid": 0.83}, "agreement": "All find attraction. They span 0.50 eV, or 63% of their mean size.", "by_charge": {"+1": {"r²SCAN at the core": "4 P at 2.51–2.59 Å, 0.0 μB", "r²SCAN in the perfect crystal": "4 P at 2.50 Å, 0.0 μB", "binding_eV": {"r²SCAN": -0.09, "HSE06": -0.13}}, "0": {"r²SCAN at the core": "4 P at 2.50–2.62 Å, 1.0 μB", "r²SCAN in the perfect crystal": "leaves electrons in a band"}, "−1": {"r²SCAN at the core": "4 P at 2.54–2.68 Å, 0.0 μB", "r²SCAN in the perfect crystal": "leaves electrons in a band"}, "−2": {"r²SCAN at the core": "5 P at 2.60–2.92 Å, 1.0 μB", "r²SCAN in the perfect crystal": "not calculated"}, "−3": {"r²SCAN at the core": "5 P at 2.65–3.01 Å, 0.0 μB", "r²SCAN in the perfect crystal": "not calculated"}}, "charge_levels": {"about": "Transitions between the charges that count, in eV above the perfect crystal's valence edge, so with no shallow, hydrogen-like ones. HSE06 has only the charges that r²SCAN makes stable, or nearly so, in or near its gap, at the core or in the crystal. The core's are given only within the window in which the clean core stays neutral, as judged by the clean array's bands and by opening a bond to trap two carriers. Here it's narrowed by a deeper trap, which separate runs found by relaxing a guest's charged form without the guest.", "r²SCAN": {"crystal's_gap": 1.85, "in_the_perfect_crystal": "none found", "window": [0.45, 0.92], "at_the_core": {"+1/−2": 0.59, "−2/−3": 0.82}, "binding_eV_with_the_Fermi_level_at_the_window's_ends": [-0.09, 1.01]}, "HSE06": {"crystal's_gap": 2.23, "in_the_perfect_crystal": "none found", "window": [0.52, 1.25], "at_the_core": {"+1/−1": 0.9, "−1/−2": 0.93, "−2/−3": 1.08}, "binding_eV_with_the_Fermi_level_at_the_window's_ends": [-0.13, 1.06]}}, "by_place": {"about": "r²SCAN's binding at each unlike place that it relaxed, with the charge +1 there and in the perfect crystal. It leaves out 2 where the defect didn't hold that charge or the other dislocation changed, which may be lower.", "columns": ["x from the core's middle (Å)", "y", "the clean site's volume (% over the crystal's)", "nearest atoms", "binding (eV)"], "rows": [[-10.9, -8.8, 0.0, "4 P at 2.49–2.50 Å", 0.0, "between the dislocations"], [2.4, 3.7, 5.7, "4 P at 2.51–2.59 Å", -0.09], [-1.1, 3.8, 4.5, "4 P at 2.49–2.57 Å", -0.1], [-1.0, 3.8, 5.3, "4 P at 2.52–2.55 Å", -0.12], [2.5, 3.8, 1.7, "4 P at 2.51–2.54 Å", -0.14], [3.9, 0.7, 6.4, "4 P at 2.47–2.61 Å", -0.24], [-3.6, 0.7, 6.2, "4 P at 2.48–2.60 Å", -0.26], [-2.1, -5.8, -3.9, "4 P at 2.46–2.48 Å", -0.28], [0.8, 0.7, 3.7, "4 P at 2.50–2.58 Å", -0.36]]}, "structures_in_r²SCAN": {"about": "Of the main states. Atoms are given in Å from the guest, with z along the line, and at the core y normal to {111}. The crystal's nearest neighbours are 2.36 Å apart. A Löwdin charge depends on its basis, and suits only a comparison of the two places.", "clean_core": {"period_ang": 7.71, "in_7.71_ang_of_line": {"rings_of_3_4_5_or_7_atoms": {"5": 4, "7": 8}, "atoms_without_their_four_usual_neighbours": {"P bonded to 3 Ga and 1 P": 4}}, "shortest_and_longest_bonds_ang": {"Ga–P": [2.29, 2.49], "P–P": [2.25, 2.25]}, "least_and_greatest_bond_angle_deg": [93, 133]}, "at_the_core": {"ang_from_the_core's_middle": 0.5, "side": "level with its middle", "clean_site's_Voronoi_volume_percent_over_the_crystal's": 4.0, "clean_site's_neighbours": {"P": 4}, "electron's_potential_energy_at_the_clean_site_over_the_far_atoms'_eV": -0.59, "nearest_atoms": "5 P at 2.65–3.01 Å", "ang_off_its_site": 1.03, "host_atoms_that_moved_over_0.3_bonds": 4, "Lowdin_charge_e": 0.36, "moment_added_to_the_cell_muB": 0.0, "charge_correction_eV": 0.58, "atoms": ["Sn 0.00 0.00 0.00", "P -0.18 2.64 -0.14", "P 0.57 -0.69 -2.50", "P 2.74 -0.49 -0.08", "P -1.00 -0.62 2.54", "P -2.96 -0.52 -0.16", "Ga -0.36 -2.88 1.95", "Ga -0.10 -2.93 -2.10", "P 0.79 -3.62 -0.02", "Ga -1.33 3.31 1.83", "Ga 2.10 3.42 -0.14", "Ga 0.54 0.29 4.00", "Ga -0.90 0.30 -3.99", "Ga 2.98 -2.82 -0.09", "Ga 3.80 0.36 1.76", "Ga -1.45 3.43 -2.01"]}, "in_the_perfect_crystal": {"nearest_atoms": "4 P at 2.50 Å", "ang_off_its_site": 0.0, "host_atoms_that_moved_over_0.3_bonds": 0, "Lowdin_charge_e": 0.58, "moment_added_to_the_cell_muB": 0.0, "charge_correction_eV": 0.07, "atoms": ["Sn 0.00 0.00 0.00", "P 1.18 -0.83 -2.04", "P 1.18 -0.83 2.04", "P -2.35 -0.83 0.00", "P 0.00 2.50 0.00", "Ga -0.02 0.01 -3.91", "Ga -0.02 0.01 3.91", "Ga -3.38 0.01 -1.97", "Ga -3.38 0.01 1.97", "Ga -1.14 3.18 1.97", "Ga -1.14 3.18 -1.97", "Ga 2.28 3.18 0.00", "Ga 3.40 0.01 -1.94", "Ga -2.24 -3.21 0.00", "Ga 1.12 -3.21 -1.94", "Ga 1.12 -3.21 1.94", "Ga 3.40 0.01 1.94"]}}, "notes_on_the_results": {"doubts": ["Atoms over two bonds from the defect moved by up to 1.2 Å, so the core has shifted or been rebuilt, and the value holds for one defect in each 15 Å of line.", "In r²SCAN the clean cell would itself take up charge at that Fermi level, so the neutral line isn't the true reference there."]}, "run_times": ["r²SCAN relaxation of the host alone in the dipole's cell, with a search for lower electronic states, in our DFT code (576 atoms): 44 s on one H200.", "a search of a defect's sites and shapes, with the learned potential PET-MAD, 2 runs (576 atoms): 151 to 248 s each on 16 vCPUs (AMD EPYC, AMD EPYC 9755).", "r²SCAN relaxation of the defect in the dipole's cell, with a search for lower electronic states, in our DFT code, 63 runs (576 atoms): 43 to 222 s each on one H100.", "relaxations with a learned potential, and not DFT, 8 runs (576 atoms): 4 to 12 s each on one shared H100.", "r²SCAN relaxation of the host after the guest has left, in the dipole's cell, with a search for lower electronic states, in our DFT code, 6 runs (576 atoms): 54 to 217 s each on one H100.", "HSE06 single point of the defect in the dipole's cell, with a search for lower electronic states, in our DFT code, 4 runs (576 atoms): 89 to 103 s each on one H100.", "HSE06 single point of the host alone in the dipole's cell, with a search for lower electronic states, in our DFT code (576 atoms): 79 s on one H200.", "r²SCAN relaxation of carriers that the clean core traps, in the dipole's cell, with a search for lower electronic states, in our DFT code, 2 runs (576 atoms): 50 to 233 s each on one H100.", "HSE06 single point of carriers that the clean core traps, in the dipole's cell, with a search for lower electronic states, in our DFT code (576 atoms): 93 s on one H100.", "dielectric-dependent r²SCAN hybrid single point of the defect in the dipole's cell, with a search for lower electronic states, in our DFT code (576 atoms): 116 s on one H100.", "dielectric-dependent r²SCAN hybrid single point of the host alone in the dipole's cell, with a search for lower electronic states, in our DFT code (576 atoms): 105 s on one H200.", "r²SCAN relaxation of the host alone in the perfect supercell, with a search for lower electronic states, in our DFT code (576 atoms): 35 s on one H200.", "r²SCAN relaxation of the defect in the perfect supercell, with a search for lower electronic states, in our DFT code, 4 runs (576 atoms): 42 to 102 s each on one H200.", "HSE06 single point of the defect in the perfect supercell, with a search for lower electronic states, in our DFT code (576 atoms): 82 s on one H200.", "HSE06 single point of the host alone in the perfect supercell, with a search for lower electronic states, in our DFT code (576 atoms): 79 s on one H200.", "dielectric-dependent r²SCAN hybrid single point of the defect in the perfect supercell, with a search for lower electronic states, in our DFT code (576 atoms): 114 s on one H200.", "dielectric-dependent r²SCAN hybrid single point of the host alone in the perfect supercell, with a search for lower electronic states, in our DFT code (576 atoms): 112 s on one H200."]}